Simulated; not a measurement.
{"formula": "V5Se4S4", "space_group": "C2/m", "property": "band gap", "method": {"name": "HSE06, without phonons or spin–orbit coupling", "program": "dft", "known_error": "In our tests on 44 magnetic insulators of 3d metals, HSE06 missed the measured gap, mostly an edge of absorption, by 0.7 eV on average, and was usually too wide."}, "notes": ["The least direct gap is taken within one spin.", "HSE06 can open a false gap in a magnetic chalcogenide, pnictide or intermetallic compound of V, Cr, Fe, Co or Ni that is really a metal, or make a real gap far too wide: in one of our tests three times the measured one.", "Coordinates of k are in the reciprocal axes of the conventional cell.", "The remaining notes are on the crystal's structure and ground state.", "r²SCAN can choose the wrong magnetic order, or give one to a crystal that really has none."], "caution": "Some of these results are doubtful; see the notes after them.", "structure": {"cell": {"a": 11.494, "b": 7.071, "c": 8.253, "beta": 133.52}, "sites": [["V", "2a", 0, 0, 0], ["V", "4h", 0, 0.2145, 0.5], ["V", "4i", 0.2441, 0, 0.9592], ["Se", "4i", 0.2235, 0, 0.6484], ["Se", "4i", 0.3058, 0, 0.3269], ["S", "8j", 0.0528, 0.2401, 0.8405]], "relaxed_in": "r²SCAN", "starting_structure": "a calculated one, made by putting other elements into a structure from the Materials Project or the Crystallography Open Database and relaxing it with the learned potential PET-OMat"}, "values": {"band_gap_eV": 0.64, "gap_type": "indirect", "valence_top_at": "Γ", "conduction_bottom_at": "zone-boundary point k = (1, 0, −0.5)", "least_direct_gap_eV": 0.88, "least_direct_gap_at": "Γ"}, "ground_state": {"method": "r²SCAN", "program": "dft", "energy_above_hull_meV_per_atom": 8, "band_gap_eV": 0.23, "magnetic_order": "ferromagnetic"}, "notes_on_the_results": {"notes": ["Both edges belong to the majority spin.", "HSE06's state is the lower of two that were found with the d or f orbitals filled differently, by 1 meV per atom.", "The remaining notes are on the crystal's structure and ground state.", "Calculated moments can open a gap as narrow as this crystal's in one that is really a metal, as r²SCAN's do in TaSe₂, though a real gap may also be wider."]}, "run_times": {"this_property": ["HSE06 single point with band energies, 3 runs (13 atoms, 3×3×3 k-mesh, spin-polarised): from 60 s to 68 s (both of those: bands at 11 k-points) on 16 vCPUs (AMD EPYC), summing to 3.2 min.", "PBEsol+U single point, 7 runs (13 atoms, 16 k-points, spin-polarised): 20 s to 4.4 min each on 4 vCPUs, summing to 10 min.", "PBEsol+U search for the lowest filling of the orbitals (13 atoms, 16 k-points, spin-polarised, light settings): 3.7 min on 4 vCPUs (AMD EPYC).", "PBEsol+U single point (13 atoms, 16 k-points, spin-polarised): 10 s on 4 vCPUs (Intel Xeon).", "Together these used 1.8 vCPU-hours."]}}